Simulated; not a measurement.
{"material": "amorphous SiO₂/largely crystalline HfO₂ with an oxide layer of 75% Zr and 25% Lu", "family": "dipole layers between amorphous silica and largely crystalline hafnia", "design": {"dopant": "Zr", "codopant": "Lu", "share": 25}, "added_cations_1e14_per_cm2": {"Lu": 1.81, "Zr": 5.44}, "method": "Learned potentials made this structure. NEP89 quenched the two films, and PET-MAD relaxed them, and then, with every mass set to 25 u, melted the middle of the stack at 5000 K, held it at 3200 K for 4.5 ps, cooled it to 1400 K in 9 ps and then to 100 K, and relaxed it. r²SCAN at 500 eV (PAW, Γ point, dipole correction) then relaxed it for up to 12 steps, towards 0.12 eV/Å. Atoms tagged 0 stayed where the potentials put them, and those tagged 2 moved as one body. The undoped stacks' and crystalline oxides' values were calculated beforehand in the DFT code, with the same PAW files. A threshold shift is the vacuum step of a blank, which is the same stack with a layer of HfO₂, less this stack's.", "check_against_measurements": "This method missed its check: for six elements, differences between mean shifts were 0.32 V off, where 0.25 was allowed and predicting no change gives 0.44. That supports a large change's direction, and not its size. The other quantities are unchecked. No measured shift was compared for Lu. No measured shift was compared for Zr.", "limits": "There is no silicon channel, gate metal or fixed charge, and the layer was put at the interface by hand. The potentials have no explicit long-range electrostatics. PET-MAD's energies favour large dipoles more than r²SCAN's do, so it probably exaggerates differences between layers. The slab's free faces can set its gap. The melt's height is fixed by an assumed volume for each oxide, which the added thickness mostly repeats.", "note": "This is one small glass. Its step scatters from glass to glass by 0.6 to 1.2 V, depending on the layer, so only the mean of many is a prediction. A state's shares are as the DFT code divides it among the atoms, and another division would give other shares.", "zero_of_the_shifts": "The blank only adds HfO₂ to HfO₂, which should shift nothing, yet its vacuum step lies 0.26 ± 0.05 V from that of the stack with no layer, for an unknown cause. So the zero of these shifts is unsure by about that much, and those from the blank were mostly more negative than the measured ones. This layer's mean shift is negative from the blank and positive from the stack with no layer, so the calculation doesn't show which way it moves a threshold.", "threshold_shift_of_all_cells_V": {"mean": -0.093, "standard_error": 0.061, "cells": 127, "mean_from_the_stack_with_no_layer": 0.165}, "r2SCAN": {"vacuum_step_hafnia_less_silica_eV": -2.069, "slab_gap_eV": 3.733, "highest_filled_state_shares": {"O": 0.9, "Si": 0.03, "Hf": 0.0, "Lu": 0.06, "Zr": 0.01}, "lowest_empty_state_shares": {"O": 0.39, "Si": 0.0, "Hf": 0.61, "Lu": 0.0, "Zr": 0.0}, "threshold_shift_V": 0.45, "largest_force_left_eV_per_angstrom": 0.117, "dopants": {"Lu": {"effective_coordination_number": 5.39, "oxygen_bond_angstrom": 2.231, "share_of_its_oxygens_on_Si": 0.58, "share_of_its_oxygens_on_Hf": 0.42}, "Zr": {"effective_coordination_number": 4.99, "oxygen_bond_angstrom": 2.062, "share_of_its_oxygens_on_Si": 0.36, "share_of_its_oxygens_on_Hf": 0.52}}, "Si_O_Si_bridges": 42, "oxygens_on_one_Si": 12, "O_O_bonds": 0}, "structure_from_the_learned_potentials": {"cell_angstrom": [10.5, 10.5, 29.0], "elements": "O O O O O O Si Si O Si Si O Si Si O O O Si O O O O O Si O Si O O O O O O Si O O Si Si Si O Si O O O O Si O O O Si O O Si Si Si O Si O O O Si O Si O O O Si O O O Si O O O Hf O Hf O O Hf O O O O O Hf Hf O O O O O O Hf O Hf O O O O Hf O O O O O O Hf Hf Hf Hf O O Hf O O O Hf Hf O O O Hf O O O Hf Hf Hf O Hf O O O Hf Hf O O Hf O O O O O Hf Lu O Zr O O O O O Zr O Lu O Zr O O O Zr O Zr O O O Zr", "tags": "01001011010111000000111110000110010111011001010100001110001000111111111121122112221212221211211211112221111212112222212221212222212112111211211111111111111111111111111", "positions_angstrom": [[6.141, 8.973, 7.334], [1.211, 3.534, 14.859], [9.391, 1.949, 9.094], [10.166, 5.298, 6.288], [0.778, 7.896, 10.014], [6.963, 2.756, 8.446], [8.348, 3.204, 9.221], [1.161, 0.419, 13.082], [1.742, 6.793, 5.516], [4.815, 8.783, 10.449], [8.683, 5.002, 6.894], [8.63, 0.004, 11.141], [7.754, 4.838, 11.537], [4.468, 3.286, 15.335], [5.403, 3.307, 6.489], [3.148, 7.397, 7.693], [1.824, 9.548, 8.017], [3.17, 6.574, 6.288], [3.683, 3.306, 8.466], [4.172, 9.455, 9.083], [5.01, 7.189, 10.169], [3.876, 3.008, 13.864], [10.159, 8.007, 12.667], [3.641, 3.564, 10.153], [3.927, 8.738, 11.802], [0.199, 6.823, 6.038], [8.494, 9.266, 6.61], [4.538, 7.1, 5.56], [6.724, 8.22, 5.039], [3.613, 2.306, 11.226], [3.398, 5.414, 12.871], [7.877, 6.436, 6.673], [0.592, 8.653, 8.604], [2.386, 4.574, 10.464], [10.077, 9.801, 9.087], [9.015, 0.386, 9.584], [0.869, 8.225, 11.603], [7.46, 9.562, 11.837], [7.638, 0.006, 8.848], [8.851, 7.072, 12.812], [2.283, 8.378, 14.074], [3.407, 5.007, 6.54], [8.854, 4.558, 8.467], [1.833, 6.917, 11.91], [5.357, 8.448, 5.977], [8.554, 6.745, 14.408], [4.016, 9.436, 6.319], [9.256, 3.659, 13.911], [8.147, 7.855, 5.828], [7.968, 3.675, 6.208], [6.979, 1.038, 6.501], [7.304, 10.127, 7.322], [0.253, 3.329, 13.542], [5.594, 5.721, 9.901], [6.156, 9.591, 10.88], [4.506, 4.257, 7.455], [0.11, 7.644, 7.44], [5.345, 5.358, 8.369], [7.724, 7.959, 12.044], [3.329, 9.028, 7.767], [9.567, 7.525, 5.06], [6.842, 2.643, 6.836], [8.186, 3.447, 10.803], [0.873, 4.441, 12.515], [2.702, 0.788, 13.338], [3.904, 1.771, 12.781], [4.921, 4.44, 10.63], [0.446, 10.281, 14.426], [9.06, 5.728, 11.964], [2.097, 5.259, 11.917], [1.165, 9.815, 11.849], [0.391, 1.832, 12.835], [10.407, 3.726, 23.96], [3.39, 9.325, 18.236], [6.791, 8.188, 20.061], [10.405, 10.416, 22.434], [5.156, 9.298, 22.147], [6.802, 5.537, 20.229], [5.154, 6.878, 19.842], [5.155, 6.576, 21.948], [5.156, 4.046, 22.138], [6.903, 3.727, 23.957], [5.266, 8.056, 17.899], [8.655, 9.301, 22.141], [5.021, 1.383, 19.847], [6.905, 5.165, 22.428], [10.408, 6.532, 23.899], [10.403, 1.283, 23.911], [0.197, 2.383, 19.117], [1.654, 9.296, 22.142], [0.095, 5.305, 20.299], [3.488, 5.385, 20.23], [1.654, 7.824, 23.531], [8.149, 0.594, 18.15], [3.634, 4.096, 18.595], [8.656, 4.051, 22.145], [9.761, 8.817, 16.085], [3.384, 3.612, 16.573], [5.273, 1.884, 15.74], [6.867, 9.413, 18.364], [5.163, 1.325, 21.95], [8.655, 6.578, 21.945], [3.402, 8.972, 23.961], [6.898, 0.428, 20.272], [3.416, 7.939, 19.896], [5.169, 0.201, 18.244], [6.988, 4.619, 18.287], [1.655, 2.577, 23.536], [8.65, 7.191, 19.918], [5.155, 7.825, 23.534], [10.494, 7.85, 19.938], [5.217, 7.876, 14.542], [10.407, 5.163, 22.428], [3.406, 6.53, 23.903], [1.66, 6.573, 21.945], [10.404, 8.973, 23.958], [3.405, 10.41, 22.433], [9.159, 6.882, 16.493], [6.904, 6.533, 23.902], [6.906, 8.974, 23.96], [8.656, 1.331, 21.95], [1.607, 1.086, 19.766], [1.657, 4.044, 22.141], [5.578, 3.042, 18.771], [3.406, 3.724, 23.958], [3.406, 5.162, 22.428], [8.654, 7.828, 23.53], [5.157, 2.579, 23.532], [3.408, 1.282, 23.903], [8.814, 1.424, 19.833], [1.651, 1.324, 21.953], [7.198, 6.104, 16.526], [5.086, 5.545, 18.167], [6.906, 10.416, 22.435], [10.181, 4.264, 18.67], [10.342, 0.185, 20.352], [5.407, 4.625, 15.348], [8.656, 2.578, 23.537], [1.863, 0.1, 18.134], [8.356, 3.315, 19.262], [6.91, 1.284, 23.91], [3.266, 6.283, 15.768], [3.452, 0.064, 20.273], [1.661, 6.828, 19.679], [7.625, 4.622, 14.699], [6.881, 9.959, 16.146], [3.673, 7.364, 13.227], [7.126, 5.723, 10.315], [10.097, 4.896, 16.738], [0.638, 6.807, 15.639], [8.736, 5.776, 18.502], [3.172, 2.503, 19.654], [7.074, 1.589, 16.685], [1.92, 7.88, 17.852], [5.103, 10.14, 14.793], [3.419, 9.491, 16.207], [5.15, 6.644, 16.166], [7.493, 3.515, 16.696], [7.453, 10.024, 13.408], [5.166, 0.85, 13.071], [1.607, 5.045, 16.036], [1.743, 4.983, 18.24], [1.44, 8.688, 15.797], [6.805, 4.702, 12.801], [8.563, 1.434, 15.439], [8.383, 8.154, 18.057], [8.845, 10.145, 14.859]]}, "structure_after_r2SCAN": {"cell_angstrom": [10.5, 10.5, 29.0], "elements": "O O O O O O Si Si O Si Si O Si Si O O O Si O O O O O Si O Si O O O O O O Si O O Si Si Si O Si O O O O Si O O O Si O O Si Si Si O Si O O O Si O Si O O O Si O O O Si O O O Hf O Hf O O Hf O O O O O Hf Hf O O O O O O Hf O Hf O O O O Hf O O O O O O Hf Hf Hf Hf O O Hf O O O Hf Hf O O O Hf O O O Hf Hf Hf O Hf O O O Hf Hf O O Hf O O O O O Hf Lu O Zr O O O O O Zr O Lu O Zr O O O Zr O Zr O O O Zr", "tags": "01001011010111000000111110000110010111011001010100001110001000111111111121122112221212221211211211112221111212112222212221212222212112111211211111111111111111111111111", "positions_angstrom": [[6.141, 8.973, 7.334], [1.344, 3.655, 14.646], [9.391, 1.949, 9.094], [10.166, 5.298, 6.288], [0.818, 7.899, 9.998], [6.963, 2.756, 8.446], [8.349, 3.205, 9.209], [1.326, 0.538, 12.933], [1.742, 6.793, 5.516], [4.816, 8.787, 10.446], [8.683, 5.002, 6.894], [8.656, 0.058, 11.13], [7.834, 4.96, 11.425], [4.631, 3.402, 15.179], [5.403, 3.307, 6.489], [3.148, 7.397, 7.693], [1.824, 9.548, 8.017], [3.17, 6.574, 6.288], [3.683, 3.306, 8.466], [4.172, 9.455, 9.083], [4.935, 7.17, 10.222], [3.991, 3.121, 13.736], [10.252, 8.138, 12.599], [3.676, 3.628, 10.104], [4.019, 8.84, 11.848], [0.199, 6.823, 6.038], [8.494, 9.266, 6.61], [4.538, 7.1, 5.56], [6.724, 8.22, 5.039], [3.562, 2.38, 11.152], [3.456, 5.456, 12.77], [7.877, 6.436, 6.673], [0.592, 8.653, 8.604], [2.493, 4.739, 10.328], [10.077, 9.801, 9.087], [9.024, 0.397, 9.561], [0.984, 8.328, 11.552], [7.481, 9.577, 11.739], [7.638, 0.006, 8.848], [8.98, 7.139, 12.661], [2.344, 8.505, 13.95], [3.407, 5.007, 6.54], [8.854, 4.558, 8.467], [1.943, 7.026, 11.87], [5.357, 8.448, 5.977], [8.742, 6.793, 14.257], [4.016, 9.436, 6.319], [9.366, 3.702, 13.7], [8.147, 7.855, 5.828], [7.968, 3.675, 6.208], [6.979, 1.038, 6.501], [7.304, 10.127, 7.322], [0.375, 3.421, 13.343], [5.602, 5.744, 9.892], [6.2, 9.561, 10.777], [4.506, 4.257, 7.455], [0.11, 7.644, 7.44], [5.345, 5.358, 8.369], [7.832, 7.999, 11.922], [3.329, 9.028, 7.767], [9.567, 7.525, 5.06], [6.842, 2.643, 6.836], [8.179, 3.511, 10.777], [0.93, 4.562, 12.322], [2.867, 0.856, 13.255], [4.011, 1.885, 12.659], [5.0, 4.423, 10.619], [0.578, 10.447, 14.268], [9.186, 5.82, 11.778], [2.179, 5.376, 11.785], [1.29, 9.918, 11.721], [0.584, 1.948, 12.62], [10.627, 3.983, 23.726], [3.626, 9.531, 18.007], [7.006, 8.399, 19.842], [10.625, 10.674, 22.201], [5.375, 9.555, 21.914], [7.039, 5.76, 19.993], [5.37, 7.098, 19.608], [5.375, 6.833, 21.714], [5.376, 4.304, 21.904], [7.123, 3.984, 23.724], [5.475, 8.226, 17.679], [8.875, 9.559, 21.908], [5.233, 1.586, 19.618], [7.125, 5.422, 22.195], [10.628, 6.79, 23.666], [10.623, 1.54, 23.678], [0.41, 2.562, 18.838], [1.874, 9.554, 21.909], [0.301, 5.521, 20.07], [3.688, 5.6, 20.017], [1.874, 8.081, 23.298], [8.352, 0.784, 17.92], [3.819, 4.302, 18.402], [8.876, 4.308, 21.912], [9.889, 8.944, 15.86], [3.535, 3.763, 16.393], [5.445, 2.012, 15.563], [7.08, 9.58, 18.118], [5.383, 1.582, 21.717], [8.875, 6.836, 21.712], [3.622, 9.23, 23.728], [7.116, 0.672, 20.058], [3.645, 8.155, 19.68], [5.388, 0.385, 18.033], [7.19, 4.775, 18.08], [1.875, 2.834, 23.303], [8.863, 7.363, 19.673], [5.374, 8.083, 23.301], [10.702, 8.053, 19.684], [5.406, 7.97, 14.375], [10.627, 5.42, 22.195], [3.626, 6.787, 23.67], [1.88, 6.831, 21.712], [10.623, 9.231, 23.725], [3.625, 10.668, 22.2], [9.359, 7.002, 16.296], [7.124, 6.79, 23.669], [7.126, 9.232, 23.727], [8.876, 1.588, 21.717], [1.814, 1.278, 19.511], [1.877, 4.301, 21.908], [5.76, 3.262, 18.591], [3.626, 3.981, 23.725], [3.626, 5.42, 22.195], [8.874, 8.086, 23.297], [5.377, 2.836, 23.299], [3.628, 1.539, 23.669], [9.025, 1.63, 19.593], [1.871, 1.581, 21.72], [7.371, 6.211, 16.353], [5.275, 5.729, 17.965], [7.125, 10.674, 22.202], [10.403, 4.447, 18.444], [10.558, 0.405, 20.127], [5.598, 4.712, 15.221], [8.876, 2.836, 23.304], [2.062, 0.268, 17.89], [8.586, 3.531, 19.099], [7.13, 1.541, 23.677], [3.48, 6.406, 15.425], [3.662, 0.279, 20.043], [1.878, 7.046, 19.448], [7.807, 4.716, 14.564], [7.068, 10.069, 15.959], [3.74, 7.383, 13.23], [7.153, 5.829, 10.226], [10.294, 4.993, 16.496], [0.847, 6.978, 15.573], [8.967, 5.95, 18.253], [3.369, 2.697, 19.426], [7.281, 1.698, 16.416], [2.158, 8.075, 17.65], [5.294, 10.231, 14.514], [3.624, 9.644, 15.995], [5.353, 6.768, 15.981], [7.742, 3.604, 16.551], [7.404, 10.007, 13.316], [5.33, 1.035, 12.848], [1.797, 5.169, 15.796], [1.948, 5.201, 18.007], [1.589, 8.912, 15.663], [6.915, 4.923, 12.719], [8.707, 1.508, 15.12], [8.576, 8.311, 17.832], [8.981, 10.203, 14.599]]}, "run_times": ["melt and quench of 2 cells with the learned potential PET-MAD, 64 runs (167 atoms): 2,313 to 8,141 s each on 4 vCPUs (AMD EPYC, Intel Xeon).", "r²SCAN relaxation, 128 runs (167 atoms): 123 to 738 s each on 16 vCPUs (AMD EPYC, Intel Xeon).", "HSE06 single point, 4 runs (167 atoms): 659 to 696 s each on 16 vCPUs (AMD EPYC)."]}